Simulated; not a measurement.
{"formula": "C11H4F3NS", "space_group": "P-1", "property": "band gap", "method": {"name": "HSE06, without phonons or spin–orbit coupling, but for the values that name the coupling", "program": "dft", "known_error": "In our tests on crystals of molecules or rare-gas atoms, HSE06's gap was 2 to 4.6 eV narrower than our G₀W₀'s and 3.8 narrower than one measured band gap, though 0.3 above one edge of absorption."}, "notes": ["HSE06's band edges were sought on its k-mesh, at points where the ground state's bands lie at or near their edges, and where its own levels pointed to a narrower gap. So a place that symmetry doesn't fix is usually taken from those bands, and is only rough.", "Coordinates of k are in the reciprocal axes of the conventional cell."], "values": {"band_gap_eV": 4.21, "gap_type": "indirect", "valence_top_at": "zone-boundary point k = (0.5, −0.5, 0.5)", "conduction_bottom_at": "near k = (0.02, 0.28, −0.56)", "least_direct_gap_eV": 4.31, "least_direct_gap_at": "near k = (0.28, −0.36, 0.48)", "band_gap_with_spin_orbit_eV": 4.21}, "structure": {"cell": {"a": 7.099, "b": 7.868, "c": 9.125, "alpha": 101.14, "beta": 97.84, "gamma": 114.17}, "sites": [["C", "2i", 0.1801, 0.1323, 0.2484], ["C", "2i", 0.1923, 0.2098, 0.4013], ["C", "2i", 0.2099, 0.2455, 0.1449], ["C", "2i", 0.2358, 0.4704, 0.7405], ["C", "2i", 0.2335, 0.404, 0.4517], ["C", "2i", 0.2508, 0.5168, 0.6017], ["C", "2i", 0.2501, 0.4385, 0.1921], ["C", "2i", 0.2605, 0.5151, 0.3451], ["C", "2i", 0.2811, 0.7641, 0.8669], ["C", "2i", 0.2874, 0.7077, 0.6041], ["C", "2i", 0.3034, 0.8341, 0.7396], ["H", "2i", 0.147, -0.0182, 0.2088], ["H", "2i", 0.1708, 0.122, 0.4813], ["H", "2i", 0.2012, 0.1827, 0.026], ["H", "2i", 0.2703, 0.5245, 0.1106], ["N", "2i", 0.2494, 0.5876, 0.8686], ["S", "2i", 0.3054, 0.7532, 0.4276], ["F", "2i", 0.2042, 0.2928, 0.7471], ["F", "2i", 0.2907, 0.8799, 0.9985], ["F", "2i", 0.3368, 0.0157, 0.7469]], "relaxed_in": "r²SCAN+rVV10", "starting_structure": "a measured one from the Crystallography Open Database"}, "ground_state": {"method": "r²SCAN+rVV10", "program": "dft", "energy_above_hull_meV_per_atom": 290, "band_gap_eV": 3.49, "magnetic_order": "none"}, "notes_on_the_results": {"notes": ["Spin–orbit coupling doesn't change the gap in r²SCAN on this structure, and so is taken not to change HSE06's."]}, "run_times": {"this_property": ["HSE06 single point with band energies (40 atoms, 18 k-points, bands at 9 k-points): 41 s on 16 vCPUs (AMD EPYC).", "r²SCAN single point, 2 runs (40 atoms): 8 s (36 k-points) and 13 s (100 k-points) on 16 vCPUs (AMD EPYC).", "r²SCAN single point with band energies, 3 runs (40 atoms, 36 k-points): from 11 s (bands at 30 k-points) to 21 s (bands at 93 k-points) on 16 vCPUs (AMD EPYC), summing to 46 s.", "r²SCAN+SOC single point with band energies (40 atoms, 36 k-points, with a search for the band edges over many further k-points): 23 s on 16 vCPUs (AMD EPYC).", "Together these used 35 vCPU-minutes.", "Of these, the runs added for a study of the band edges with spin–orbit coupling (methods run: r²SCAN, r²SCAN+SOC) used 24 vCPU-minutes.", "A calculation may also rest on runs that weren't added for it."]}}